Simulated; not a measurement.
{"formula": "Ba2PtInO6", "space_group": "Fm-3m", "property": "magnetocrystalline anisotropy and orbital moments", "method": {"name": "r²SCAN with spin–orbit coupling, by second variation with a local stand-in for r²SCAN's exchange–correlation kernel in the spins' response", "program": "dft", "known_error": "On 20 ferromagnetic metals in our tests, given their measured structures and orders, it had the measured easy direction for 15 and the anisotropy constant within a factor of two for 10, but another order can reverse its sign."}, "notes": ["These values belong to the calculated collinear order, which may well not be the real one, and another order would have others.", "The finest k-mesh has 343 points, with 86 empty bands and a smearing of 0.1 eV.", "By its cubic symmetry the crystal has no anisotropy of second order.", "The remaining notes are on the crystal's structure and ground state.", "Without a U, r²SCAN can turn an insulating oxide or halide with moments into a metal.", "The magnetic orders were compared without spin–orbit coupling, which is strong on Pt, and can change which is lowest.", "r²SCAN can give a metal moments that are too large, or that the real one lacks, and can choose the wrong order."], "caution": "The crystal's structure or ground state is in some doubt; see the notes after the results.", "structure": {"cell": {"a": 8.239}, "sites": [["Ba", "8c", 0.25, 0.25, 0.25], ["Pt", "4a", 0, 0, 0], ["In", "4b", 0.5, 0.5, 0.5], ["O", "24e", 0.2414, 0, 0]], "relaxed_in": "r²SCAN", "starting_structure": "a calculated one from the Alexandria database"}, "values": {"anisotropy_constant_MJ_per_m3": null}, "ground_state": {"method": "r²SCAN", "program": "dft", "energy_above_hull_meV_per_atom": 8, "magnetic_order": "ferromagnetic"}, "notes_on_the_results": {"notes": ["None of the figures below is given as a value, since it is an oxide or a halide that comes out as a metal, which is often false and then spoils the anisotropy.", "Spin–orbit coupling is added to the collinear state by second variation. In r²SCAN the spin moments within atomic spheres are Pt 0.32, O 0.09 μB. The net spin moment gives μ₀M = 0.08 T.", "Orbital moments within atomic spheres, in second variation, with the spins along a, and positive where parallel to the atom's spin: Pt 0.147; O 0.017 μB.", "The remaining notes are on the crystal's structure and ground state.", "The Pt ions lie on a symmetry axis and, by a rough count from the net moment, may have their d level partly filled. Uniform strains that split it led to no clearly lower state, but no run started from a Jahn–Teller distortion that alternates from ion to ion. So r²SCAN could have missed a gap that needs such a distortion, or an order of the orbitals or charges.", "Spin–orbit coupling takes the ground state's largest spin moment from 0.32 to 0.12 μB."]}, "run_times": {"this_property": ["r²SCAN single point with force-theorem magnetic anisotropy (10 atoms, 7×7×7 k-mesh, spin-polarised): 34 s on 4 vCPUs (Intel Xeon)."]}}